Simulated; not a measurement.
{"formula": "Ca3Ta2O8", "space_group": "C2/c", "property": "infrared spectrum", "method": {"name": "r²SCAN, from the harmonic vibrations at Γ and the Born charges", "program": "dft", "known_error": "In our tests of r²SCAN on 200 measured infrared and Raman lines of 41 crystals, half of the frequencies were within 1.6% and nine in ten within 7%, soft ones worst, but no intensity was compared with a measurement."}, "notes": ["By symmetry, the optical modes are 19Ag + 20Bg, seen in Raman spectra alone; and 18Au + 18Bu, seen in infrared spectra alone.", "Only a few kinds of bond are examined in naming a mode's motion, so it may also stretch others.", "The lines are at their harmonic, transverse frequencies. Stability away from Γ wasn't calculated. Intensities are areas, averaged over directions and for a mole of the formula as it's written. A relative one has the largest as 100, and is null where symmetry forbids the line. Brackets give the direction of the field that is absorbed. Only the main shares of the kinetic energy are given.", "The values leave out spin–orbit coupling.", "The remaining notes are on the crystal's structure and ground state.", "In a wide-gap oxide of Ti, V, Nb, Ta, Mo or W, the gap in r²SCAN is typically 0 to 15% below the measured edge of absorption, by our tests."], "caution": "Some of these results are doubtful; see the notes after them.", "values": {"infrared_active_lines": 36, "strongest_line_cm-1": 532, "its_intensity_km_per_mol": 1094, "total_intensity_km_per_mol": 11077, "highest_polar_longitudinal_frequency_cm-1": 789, "lines": [{"frequency_cm-1": 71, "symmetry": "Bg", "relative_intensity": null, "raman_active": true, "kinetic_energy": "O 48%, Ca 29%, Ta 23%"}, {"frequency_cm-1": 85, "symmetry": "Ag", "relative_intensity": null, "raman_active": true, "kinetic_energy": "Ta 64%, O 21%"}, {"frequency_cm-1": 86, "symmetry": "Au (∥ b)", "relative_intensity": 0, "raman_active": false, "kinetic_energy": "Ta 63%, Ca 28%"}, {"frequency_cm-1": 87, "symmetry": "Bu (⊥ b)", "relative_intensity": 0, "raman_active": false, "kinetic_energy": "Ta 70%, Ca 17%"}, {"frequency_cm-1": 96, "symmetry": "Bg", "relative_intensity": null, "raman_active": true, "kinetic_energy": "Ta 59%, O 31%"}, {"frequency_cm-1": 104, "symmetry": "Bg", "relative_intensity": null, "raman_active": true, "kinetic_energy": "Ta 54%, O 29%, Ca 17%"}, {"frequency_cm-1": 108, "symmetry": "Au (∥ b)", "relative_intensity": 0, "raman_active": false, "kinetic_energy": "O 46%, Ca 34%, Ta 21%"}, {"frequency_cm-1": 111, "symmetry": "Bu (⊥ b)", "relative_intensity": 5, "raman_active": false, "kinetic_energy": "O 60%, Ca 37%"}, {"frequency_cm-1": 120, "symmetry": "Ag", "relative_intensity": null, "raman_active": true, "kinetic_energy": "O 72%, Ta 17%"}, {"frequency_cm-1": 133, "symmetry": "Bg", "relative_intensity": null, "raman_active": true, "kinetic_energy": "Ca 72%, O 27%"}, {"frequency_cm-1": 151, "symmetry": "Ag", "relative_intensity": null, "raman_active": true, "kinetic_energy": "Ca 74%, O 18%"}, {"frequency_cm-1": 152, "symmetry": "Bu (⊥ b)", "relative_intensity": 20, "raman_active": false, "kinetic_energy": "Ca 66%, O 24%"}, {"frequency_cm-1": 155, "symmetry": "Bg", "relative_intensity": null, "raman_active": true, "kinetic_energy": "Ta 43%, Ca 37%, O 20%"}, {"frequency_cm-1": 161, "symmetry": "Au (∥ b)", "relative_intensity": 2, "raman_active": false, "kinetic_energy": "Ta 62%, Ca 28%"}, {"frequency_cm-1": 169, "symmetry": "Ag", "relative_intensity": null, "raman_active": true, "kinetic_energy": "Ta 57%, Ca 30%"}, {"frequency_cm-1": 171, "symmetry": "Au (∥ b)", "relative_intensity": 3, "raman_active": false, "kinetic_energy": "O 48%, Ca 46%"}, {"frequency_cm-1": 173, "symmetry": "Ag", "relative_intensity": null, "raman_active": true, "kinetic_energy": "Ta 61%, Ca 26%"}, {"frequency_cm-1": 183, "symmetry": "Bg", "relative_intensity": null, "raman_active": true, "kinetic_energy": "Ta 44%, Ca 36%, O 20%"}, {"frequency_cm-1": 193, "symmetry": "Bu (⊥ b)", "relative_intensity": 0, "raman_active": false, "kinetic_energy": "Ca 71%"}, {"frequency_cm-1": 211, "symmetry": "Ag", "relative_intensity": null, "raman_active": true, "kinetic_energy": "O 63%, Ta 27%"}, {"frequency_cm-1": 213, "symmetry": "Bu (⊥ b)", "relative_intensity": 22, "raman_active": false, "kinetic_energy": "Ca 81%"}, {"frequency_cm-1": 217, "symmetry": "Au (∥ b)", "relative_intensity": 10, "raman_active": false, "kinetic_energy": "Ca 51%, O 37%"}, {"frequency_cm-1": 232, "symmetry": "Ag", "relative_intensity": null, "raman_active": true, "kinetic_energy": "Ca 51%, O 44%"}, {"frequency_cm-1": 241, "symmetry": "Bg", "relative_intensity": null, "raman_active": true, "kinetic_energy": "Ca 52%, O 45%"}, {"frequency_cm-1": 249, "symmetry": "Bg", "relative_intensity": null, "raman_active": true, "kinetic_energy": "Ca 59%, Ta 22%, O 18%"}, {"frequency_cm-1": 254, "symmetry": "Au (∥ b)", "relative_intensity": 18, "raman_active": false, "kinetic_energy": "Ca 51%, O 34%"}, {"frequency_cm-1": 255, "symmetry": "Ag", "relative_intensity": null, "raman_active": true, "kinetic_energy": "O 56%, Ca 26%, Ta 18%"}, {"frequency_cm-1": 257, "symmetry": "Bu (⊥ b)", "relative_intensity": 36, "raman_active": false, "kinetic_energy": "O 64%, Ca 25%"}, {"frequency_cm-1": 272, "symmetry": "Ag", "relative_intensity": null, "raman_active": true, "kinetic_energy": "Ca 49%, O 41%"}, {"frequency_cm-1": 277, "symmetry": "Bg", "relative_intensity": null, "raman_active": true, "kinetic_energy": "O 57%, Ca 37%"}, {"frequency_cm-1": 279, "symmetry": "Bg", "relative_intensity": null, "raman_active": true, "kinetic_energy": "O 60%, Ca 35%"}, {"frequency_cm-1": 280, "symmetry": "Au (∥ b)", "relative_intensity": 19, "raman_active": false, "kinetic_energy": "O 44%, Ca 34%, Ta 22%"}, {"frequency_cm-1": 281, "symmetry": "Bu (⊥ b)", "relative_intensity": 44, "raman_active": false, "kinetic_energy": "O 76%, Ca 19%"}, {"frequency_cm-1": 282, "symmetry": "Bu (⊥ b)", "relative_intensity": 6, "raman_active": false, "kinetic_energy": "Ca 62%, O 30%"}, {"frequency_cm-1": 301, "symmetry": "Bu (⊥ b)", "relative_intensity": 6, "raman_active": false, "kinetic_energy": "Ca 45%, O 36%, Ta 19%"}, {"frequency_cm-1": 301, "symmetry": "Au (∥ b)", "relative_intensity": 10, "raman_active": false, "kinetic_energy": "Ca 54%, O 46%"}, {"frequency_cm-1": 314, "symmetry": "Bg", "relative_intensity": null, "raman_active": true, "kinetic_energy": "O 63%, Ca 30%"}, {"frequency_cm-1": 315, "symmetry": "Ag", "relative_intensity": null, "raman_active": true, "kinetic_energy": "O 79%"}, {"frequency_cm-1": 319, "symmetry": "Bu (⊥ b)", "relative_intensity": 58, "raman_active": false, "kinetic_energy": "O 80%, Ca 16%"}, {"frequency_cm-1": 323, "symmetry": "Au (∥ b)", "relative_intensity": 6, "raman_active": false, "kinetic_energy": "O 75%, Ca 17%"}, {"frequency_cm-1": 331, "symmetry": "Ag", "relative_intensity": null, "raman_active": true, "kinetic_energy": "Ca 76%, O 18%"}, {"frequency_cm-1": 333, "symmetry": "Bg", "relative_intensity": null, "raman_active": true, "kinetic_energy": "O 49%, Ca 49%"}, {"frequency_cm-1": 338, "symmetry": "Au (∥ b)", "relative_intensity": 19, "raman_active": false, "kinetic_energy": "O 85%"}, {"frequency_cm-1": 348, "symmetry": "Bu (⊥ b)", "relative_intensity": 19, "raman_active": false, "kinetic_energy": "O 94%"}, {"frequency_cm-1": 353, "symmetry": "Bg", "relative_intensity": null, "raman_active": true, "kinetic_energy": "O 73%, Ca 19%"}, {"frequency_cm-1": 365, "symmetry": "Ag", "relative_intensity": null, "raman_active": true, "kinetic_energy": "O 88%"}, {"frequency_cm-1": 386, "symmetry": "Au (∥ b)", "relative_intensity": 30, "raman_active": false, "kinetic_energy": "O 79%, Ca 16%"}, {"frequency_cm-1": 397, "symmetry": "Bu (⊥ b)", "relative_intensity": 94, "raman_active": false, "kinetic_energy": "O 91%"}, {"frequency_cm-1": 403, "symmetry": "Au (∥ b)", "relative_intensity": 45, "raman_active": false, "kinetic_energy": "O 91%"}, {"frequency_cm-1": 406, "symmetry": "Bg", "relative_intensity": null, "raman_active": true, "kinetic_energy": "O 84%"}, {"frequency_cm-1": 416, "symmetry": "Ag", "relative_intensity": null, "raman_active": true, "kinetic_energy": "O 90%"}, {"frequency_cm-1": 436, "symmetry": "Bu (⊥ b)", "relative_intensity": 78, "raman_active": false, "kinetic_energy": "O 87%", "motion": "stretches Ta–O"}, {"frequency_cm-1": 448, "symmetry": "Bu (⊥ b)", "relative_intensity": 41, "raman_active": false, "kinetic_energy": "O 93%", "motion": "stretches Ta–O"}, {"frequency_cm-1": 478, "symmetry": "Bg", "relative_intensity": null, "raman_active": true, "kinetic_energy": "O 94%", "motion": "stretches Ta–O"}, {"frequency_cm-1": 486, "symmetry": "Au (∥ b)", "relative_intensity": 55, "raman_active": false, "kinetic_energy": "O 97%", "motion": "stretches Ta–O"}, {"frequency_cm-1": 500, "symmetry": "Bg", "relative_intensity": null, "raman_active": true, "kinetic_energy": "O 96%", "motion": "stretches Ta–O"}, {"frequency_cm-1": 509, "symmetry": "Ag", "relative_intensity": null, "raman_active": true, "kinetic_energy": "O 98%", "motion": "stretches Ta–O"}, {"frequency_cm-1": 515, "symmetry": "Bu (⊥ b)", "relative_intensity": 16, "raman_active": false, "kinetic_energy": "O 97%", "motion": "stretches Ta–O"}, {"frequency_cm-1": 532, "symmetry": "Bu (⊥ b)", "relative_intensity": 100, "raman_active": false, "kinetic_energy": "O 90%", "motion": "stretches Ta–O"}, {"frequency_cm-1": 554, "symmetry": "Au (∥ b)", "relative_intensity": 82, "raman_active": false, "kinetic_energy": "O 96%", "motion": "stretches Ta–O"}, {"frequency_cm-1": 557, "symmetry": "Ag", "relative_intensity": null, "raman_active": true, "kinetic_energy": "O 100%", "motion": "stretches Ta–O"}, {"frequency_cm-1": 569, "symmetry": "Bg", "relative_intensity": null, "raman_active": true, "kinetic_energy": "O 97%", "motion": "stretches Ta–O"}, {"frequency_cm-1": 574, "symmetry": "Au (∥ b)", "relative_intensity": 21, "raman_active": false, "kinetic_energy": "O 94%", "motion": "stretches Ta–O"}, {"frequency_cm-1": 616, "symmetry": "Au (∥ b)", "relative_intensity": 2, "raman_active": false, "kinetic_energy": "O 97%", "motion": "stretches Ta–O"}, {"frequency_cm-1": 617, "symmetry": "Ag", "relative_intensity": null, "raman_active": true, "kinetic_energy": "O 94%", "motion": "stretches Ta–O"}, {"frequency_cm-1": 637, "symmetry": "Ag", "relative_intensity": null, "raman_active": true, "kinetic_energy": "O 98%", "motion": "stretches Ta–O"}, {"frequency_cm-1": 648, "symmetry": "Bu (⊥ b)", "relative_intensity": 98, "raman_active": false, "kinetic_energy": "O 93%", "motion": "stretches Ta–O"}, {"frequency_cm-1": 661, "symmetry": "Bg", "relative_intensity": null, "raman_active": true, "kinetic_energy": "O 93%", "motion": "stretches Ta–O"}, {"frequency_cm-1": 677, "symmetry": "Au (∥ b)", "relative_intensity": 40, "raman_active": false, "kinetic_energy": "O 91%", "motion": "stretches Ta–O"}, {"frequency_cm-1": 690, "symmetry": "Bg", "relative_intensity": null, "raman_active": true, "kinetic_energy": "O 97%", "motion": "stretches Ta–O"}, {"frequency_cm-1": 712, "symmetry": "Ag", "relative_intensity": null, "raman_active": true, "kinetic_energy": "O 97%", "motion": "stretches Ta–O"}, {"frequency_cm-1": 769, "symmetry": "Bg", "relative_intensity": null, "raman_active": true, "kinetic_energy": "O 99%", "motion": "stretches Ta–O"}, {"frequency_cm-1": 771, "symmetry": "Bu (⊥ b)", "relative_intensity": 7, "raman_active": false, "kinetic_energy": "O 100%", "motion": "stretches Ta–O"}, {"frequency_cm-1": 783, "symmetry": "Au (∥ b)", "relative_intensity": 0, "raman_active": false, "kinetic_energy": "O 98%", "motion": "stretches Ta–O"}, {"frequency_cm-1": 788, "symmetry": "Ag", "relative_intensity": null, "raman_active": true, "kinetic_energy": "O 97%", "motion": "stretches Ta–O"}]}, "structure": {"cell": {"a": 9.974, "b": 8.774, "c": 9.088, "beta": 113.41}, "sites": [["Ca", "4e", 0, 0.2223, 0.25], ["Ca", "8f", 0.1695, 0.0663, 0.0018], ["Ta", "8f", 0.0764, 0.3576, 0.6214], ["O", "8f", 0.023, 0.4199, 0.1122], ["O", "8f", 0.0602, 0.1583, 0.5293], ["O", "8f", 0.1228, 0.3117, 0.8566], ["O", "8f", 0.2227, 0.0955, 0.3169]], "relaxed_in": "r²SCAN", "starting_structure": "a calculated one from the Alexandria database"}, "ground_state": {"method": "r²SCAN", "program": "dft", "energy_above_hull_meV_per_atom": 58, "magnetic_order": "none"}, "notes_on_the_results": {"notes": ["The second strongest line, at 648 cm⁻¹, is 98% as strong as the strongest, so a small error could make them change places.", "The Born charges, as means over directions and each element's atoms, are 2.53 for Ca, 5.19 for Ta and −2.25 for O. A line's dipole needn't follow from the mean Born charges, since their principal values run from −3.76 to −0.96 for O.", "The remaining notes are on the crystal's structure and ground state.", "Another structure of this formula, one from the Materials Project in space group I4_1/a, lies 33 meV per atom below the crystal."]}, "run_times": {"this_property": ["r²SCAN DFPT Γ-point phonons, permittivity and Born charges with their ground state (26 atoms, 32 k-points, further k-points of its own for the field's response): 66 s on 16 vCPUs (AMD EPYC)."]}}